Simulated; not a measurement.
{"formula": "CsCdAsSe3", "space_group": "P2_1/c", "property": "relaxed structure and formation energy", "method": {"name": "r²SCAN+rVV10", "program": "dft"}, "notes": ["The hull is built from a list of measured and predicted phases of these elements, in the same method. Most of those were relaxed by a learned potential and then loosely by DFT, which in a few left the potential's cell as it was.", "A label such as Se1 counts that element's sites, in the structure's order.", "The formation energy is relative to bcc Cs, hcp Cd, grey As and trigonal Se.", "Our list of phases has no other structure of this formula, so none was compared.", "The gap in r²SCAN+rVV10 is typically 20 to 30% too narrow, by our tests."], "values": {"formation_energy_eV_per_atom": -0.757, "energy_above_hull_meV_per_atom": 0, "cohesive_energy_eV_per_atom": 2.97, "band_gap_eV": 2.33, "gap_is_direct": true, "least_direct_gap_eV": 2.33, "density_g_per_cm3": 4.76, "volume_Å3_per_atom": 32.37, "magnetic_order": "none", "dimensions_of_bonding": 3, "is_polar": false, "nearest_neighbours_Å": {"As–Se": 2.37, "Cd–Se": 2.63, "Cs–Se": 3.6}, "neighbours": {"Cs": "8 Se at 3.60 to 4.01 Å and 1 As at 3.82 Å [1 more As at 4.15 Å]", "Cd": "4 Se (2 at 2.63, 1 at 2.64 and 1 at 2.73 Å) [CdSe₄ tetrahedron, angles 93 to 124°]", "As": "3 Se (2 at 2.37 and 1 at 2.44 Å) and 1 Cs at 3.82 Å", "Se1": "1 As at 2.37 Å, 1 Cd at 2.63 Å (As–Se–Cd 88°) and 3 Cs (1 at 3.74, 1 at 3.76 and 1 at 3.98 Å)", "Se2": "1 As at 2.37 Å, 1 Cd at 2.63 Å (As–Se–Cd 96°) and 3 Cs (1 at 3.60, 1 at 3.74 and 1 at 4.01 Å)", "Se3": "1 As at 2.44 Å, 2 Cd at 2.64 and 2.73 Å and 2 Cs at 3.76 and 3.81 Å"}, "lowest_mixture_of_other_formulas": [{"formula": "CsAsSe2", "space_group": "P2_1/c", "share_of_atoms": 0.667, "formation_energy_eV_per_atom": -0.763, "structure_is_from": "the Materials Project"}, {"formula": "CdSe", "space_group": "P6_3mc", "share_of_atoms": 0.333, "formation_energy_eV_per_atom": -0.726, "structure_is_from": "the Materials Project"}], "energy_above_that_mixture_meV_per_atom": -7}, "measured": ["Measured at an unlisted temperature: a = 10.428 Å, b = 6.869 Å, c = 14.520 Å and β = 132.11° (Tian et al., RSC Advances, 2020; COD 7241293). The relaxed volume is 0.7% larger. In the measured cell, the relaxed fractional coordinates put every atom within 0.08 Å of its measured place.", "Measured: volume 32.15 Å³/atom (296 K, diffraction)."], "structure": {"cell": {"a": 10.377, "b": 6.886, "c": 14.674, "beta": 132.18}, "sites": [["Cs", "4e", 0.1169, 0.207, 0.1818], ["Cd", "4e", 0.4818, 0.1714, 0.1425], ["As", "4e", 0.4027, 0.6441, 0.0321], ["Se", "4e", 0.2085, 0.1148, 0.4719], ["Se", "4e", 0.2535, 0.6848, 0.3446], ["Se", "4e", 0.3387, 0.6533, 0.6341]], "relaxed_in": "r²SCAN+rVV10", "before_relaxation": {"source": "a measured one from the Crystallography Open Database", "space_group": "P2_1/c", "cell": {"a": 10.428, "b": 6.869, "c": 14.52, "beta": 132.11}, "sites": [["Cs", "4e", 0.1094, 0.2064, 0.1792], ["Cd", "4e", 0.4812, 0.1755, 0.1408], ["As", "4e", 0.4065, 0.6522, 0.0366], ["Se", "4e", 0.2138, 0.1052, 0.4747], ["Se", "4e", 0.2609, 0.6773, 0.3495], ["Se", "4e", 0.341, 0.6458, 0.6359]]}}, "notes_on_the_results": {"notes": ["DFT reaches this structure both by itself and after a learned potential has taken the relaxation's first steps. No distortion of lower symmetry was looked for, except any that an order of spins or orbitals brings, so the crystal may be unstable against one.", "Through its 4 Se, Cd shares corners with 2 Cd (Cd–Se–Cd 114°) and 4 As. Through its 3 Se, As shares corners with 4 Cd. That count leaves out Cs.", "No moments survive from a start with parallel spins.", "The band gap is direct, at Γ."], "on_the_method": {"known_error": "On compounds with a large volume per atom in our tests, it missed measured formation enthalpies by 0.06 eV per atom and volumes by 1.7% on average. Its competing phases and elements may have used any of our builds. Put on one zero, their energies agreed within 0.13 meV per atom in nine of ten, but about one magnetic run in fifty ended in another state."}}, "run_times": {"relaxation_and_ground_state": ["The learned potential PET-MAD, first guess at the structure, which DFT may not use (24 atoms): 10 s on 4 vCPUs (Intel Xeon).", "r²SCAN+rVV10 single point, 3 runs (24 atoms): from 14 s (18 k-points, spin-polarised) to 24 s (54 k-points) on 16 vCPUs (AMD EPYC), summing to 55 s.", "r²SCAN+rVV10 relaxation, 2 runs (24 atoms): 16 s (12 k-points, 6 steps) and 29 s (18 k-points, 8 steps) on 16 vCPUs (AMD EPYC).", "r²SCAN+rVV10 single point with band energies, 3 runs (24 atoms, 18 k-points): from 25 s (bands at 25 k-points) to 37 s (bands at 58 k-points) on 16 vCPUs (AMD EPYC), summing to 88 s.", "Together these used 51 vCPU-minutes."]}}